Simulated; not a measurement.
{"formula": "Ni3Se2", "space_group": "R32", "property": "surface energy and work function", "of": {"face": "(1 1 -2 0)", "terminations": ["2 Se, with 2 Ni at 0.74 Å beneath it as cut", "Ni, with 2 Ni at 0.77 Å beneath it as cut"]}, "method": {"name": "r²SCAN on a slab", "program": "dft", "known_error": "In our r²SCAN tests, work functions were 0.2 eV too low on average and up to 0.7 (37 faces of 16 crystals), and five elements' mean surface energies within 21% of measurement; compounds' are untested."}, "notes": ["The slab has no spin, so any moment that Ni would take up at the face is left out.", "The surface stress is rough: in our test on one face of a metal, it went from 0.8 to 1.9 N/m with the mesh and the thickness.", "The cut breaks 16.1 Ni–Se (2.36 to 2.37 Å) and 8.0 Ni–Ni (2.56 Å) bonds per nm², for the two new faces together.", "The slab's two sides differ, so its energy and stress are their means, and any pair of numbers is in the order of the terminations.", "The slab is bare and stoichiometric. A learned potential (PET-OMat) chose its cut and starting positions, from which r²SCAN relaxed it, with its middle held. A reconstruction may have been missed, and no other thickness was tried."], "structure": {"cell": {"a": 5.978, "c": 7.202}, "sites": [["Ni", "9d", 0.2473, 0, 0], ["Se", "6c", 0, 0, 0.2575]], "relaxed_in": "r²SCAN", "starting_structure": "a measured one from the Crystallography Open Database", "slab": {"atoms": 25, "thickness_A": 14.9, "surface_cell": {"a": 4.2, "b": 5.91, "gamma": 90.9}}}, "values": {"mean_surface_energy_J_per_m2": 1.08, "work_function_eV": [5.31, 4.38], "mean_tensile_surface_stress_averaged_over_directions_N_per_m": 0.3, "outer_atoms_move_out_from_slab_middle_A": [{"Se": 0.0}, {"Ni": -0.32}]}, "ground_state": {"method": "r²SCAN", "program": "dft", "energy_above_hull_meV_per_atom": 0, "magnetic_order": "none"}, "notes_on_the_results": {"notes": ["Another cut of this face gives 1.11 J/m², as the mean of its two sides."]}, "run_times": {"this_property": ["The learned potential PET-OMat, first guess at the structure, which DFT may not use (5 atoms): 8 s on 4 vCPUs (Intel Xeon).", "The learned potential PET-OMat, screening and relaxations of candidate slabs, 3 runs (at most 112 atoms): from 24 s (1 face) to 2.8 min (12 faces) on 16 vCPUs, summing to 4.3 min.", "r²SCAN relaxation in a fixed cell, 4 runs (cell with vacuum): from 32 s (20 atoms, 81 k-points, 4 steps) to 3.0 min (50 atoms, 36 k-points, 5 steps) on 16 vCPUs (AMD EPYC), summing to 7.3 min.", "r²SCAN single point, 6 runs: from 46 s (20 atoms, 169 k-points, cell with vacuum) to 3.5 min (50 atoms, 65 k-points, cell with vacuum) on 16 vCPUs (AMD EPYC), summing to 11 min.", "r²SCAN single point, 2 runs (5 atoms): 82 s (2,704 k-points) and 1.9 min (2,860 k-points) on 4 vCPUs (AMD EPYC).", "Together these used 6.3 vCPU-hours.", "These runs were for 4 cuts of its faces together."]}}